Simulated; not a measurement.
{"formula": "CsBr", "space_group": "Pm-3m", "property": "the gap's shift by zero-point motion and by warming, and its slope", "method": {"name": "the gap with temperature, starting from the crystal as relaxed in r²SCAN+rVV10", "program": "VASP 6.6.1; our DFT code; the learned potential PET-OMAD; the learned potential PET-MAD", "settings": {"functional": "r2SCAN"}, "run_in": "r²SCAN", "by_quantity": ["band gap: r²SCAN+rVV10's gap plus its shift to 300 K, by r²SCAN's harmonic phonons, and in part a learned potential's expansion of a structure that it relaxed and DFT didn't", "slope of the gap with temperature, zero-point shift of the gap: r²SCAN's harmonic phonons, and in part a learned potential's expansion of a structure that it relaxed and DFT didn't"], "in_general": "Second-order perturbation theory (Allen, Heine and Cardona, non-adiabatic) shifts the ground state's band edges by PBEsol's or r²SCAN's harmonic phonons, corrected for long polar waves. Thermal expansion comes from a learned potential, which relaxes the crystal itself, and its effect from the ground state's method. Anharmonicity, spin–orbit coupling and excitons are omitted. PBE's zero-point shifts mostly lie within 25% of measured ones (Miglio and others, 2020), and slopes are usually too gentle. A run that names no functional takes r²SCAN where the tool allows that for the crystal, and otherwise PBEsol. In our tests on 15 crystals, r²SCAN's zero-point shifts were 40% over measured ones at the median. PBEsol's shifts are ABINIT's or Quantum ESPRESSO 7.5's, with our own pseudopotentials. r²SCAN's are VASP's, from displaced supercells. Our scripts join the sums and work out α, the expansion, supercells' force constants and, outside ABINIT, the longest waves."}, "caution": "Some of these results are doubtful; see the notes after them.", "values": {"zero-point_shift_of_the_gap_with_r²SCAN's_phonons_in_meV": -201, "shift_of_the_gap_at_300_K_from_the_static_crystal's_with_r²SCAN's_phonons_in_meV": -698, "change_of_the_gap_with_temperature_near_300_K_with_r²SCAN's_phonons_in_meV/K": -1.943, "change_of_the_gap_with_temperature_near_300_K_at_a_fixed_lattice_with_r²SCAN's_phonons_in_meV/K": -1.323, "zero-point_shift_of_the_gap_at_a_fixed_lattice_with_r²SCAN's_phonons_in_meV": -172, "shift_of_the_gap_at_300_K_at_a_fixed_lattice_with_r²SCAN's_phonons_in_meV": -492, "band_gap_at_300_K_with_r²SCAN's_phonons_in_eV": 4.59, "Fröhlich_coupling_α_of_the_more_strongly_coupled_carrier_with_r²SCAN's_phonons": 7.8}, "structure": {"cell": {"a": 4.261}, "sites": [["Cs", "1a", 0, 0, 0], ["Br", "1b", 0.5, 0.5, 0.5]], "relaxed_in": "r²SCAN+rVV10", "starting_structure": "a measured one from the Crystallography Open Database"}, "notes_on_the_results": {"notes": ["The gap with temperature, by the non-adiabatic theory of Allen, Heine and Cardona in VASP, with r²SCAN's electrons and harmonic phonons in the ground state's own cell. Between the ground state's band edges this calculation has a gap of 5.37 eV.", "At a fixed lattice, zero-point motion moves the valence edge (at Γ) by +113 meV and the conduction edge (at Γ) by −59, and so the gap by −172. At 300 K these are +318, −174 and −492 meV.", "For comparison, the long-range field of polar phonons alone would bind a hole by 112 meV (α = 7.8, with ⟨√m⟩² = 1.9 electron masses), and an electron by 51 meV (α = 3.5, with ⟨√m⟩² = 0.4 electron masses). That is Fröhlich's αħω, with ε∞ = 2.9, ε₀ = 6.4 and a mean polar phonon of 14 meV. The Born charges and ε∞ are by perturbation theory in our DFT code, with r²SCAN.", "The phonons' mean energy is 8 meV. The atoms' root mean square displacements along one axis at 0 and 300 K are, in pm: Br 5.6 and 15.3; Cs 5.0 and 15.7.", "The thermal expansion is by the quasi-harmonic approximation to first order, in the learned potential PET-OMAD, on a structure that the potential relaxed and DFT didn't. Put on the ground state's own cell, it changes the volume by +0.67% at 0 K and +5.00% at 300 K. In r²SCAN+rVV10 that moves the gap by −29 and −206 meV, with a slope of −0.620 meV/K near 300 K. A second learned potential, PET-MAD, gives its own expansion, likewise of a structure that it relaxed, by which the gap in r²SCAN+rVV10 moves by −27 and −183 meV, with a slope of −0.556 meV/K. Such potentials' expansions are typically 10 to 20% off measurement.", "In all, the gap lies −201 meV from the static crystal's at 0 K, and −698 meV at 300 K. Near 300 K it changes by −1.943 meV/K: −1.323 by vibrations and −0.620 by expansion. With r²SCAN+rVV10's static gap of 5.29 eV, that leaves 4.59 eV at 300 K.", "The phonons were calculated in one supercell, of 54 atoms and with one wave vector for its electrons, and interpolated to a mesh of 26×26×26, with a correction for longer polar waves. Halving that mesh moves the shifts at 0 and 300 K by 30 and 16 meV, and the slope by 0.20 meV/K, so they are rough. Another valley lies close to the valence edge, and may shift differently. A hole couples so strongly that it may well trap itself, which this theory leaves out. The sum's broadening, of 20 meV, makes the polar phonons' part of the slope a tenth or two too steep."], "on_the_method": {"caveats": ["The phonons were calculated in one supercell, of 54 atoms and with one wave vector for its electrons, and interpolated to a mesh of 26×26×26, with a correction for longer polar waves. Halving that mesh moves the shifts at 0 and 300 K by 30 and 16 meV, and the slope by 0.20 meV/K, so they are rough.", "Another valley lies close to the valence edge, and may shift differently. A hole couples so strongly that it may well trap itself, which this theory leaves out.", "A second learned potential, PET-MAD, gives its own expansion, likewise of a structure that it relaxed, by which the gap in r²SCAN+rVV10 moves by −27 and −183 meV, with a slope of −0.556 meV/K. Such potentials' expansions are typically 10 to 20% off measurement."]}}, "run_times": {"this_calculation": ["Our DFT code, r²SCAN single point (2 atoms, 108 k-points): 1 s on 4 vCPUs (AMD EPYC).", "Our DFT code, r²SCAN DFPT permittivity and Born charges with their ground state (2 atoms, 108 k-points, 144-point k-mesh for the field's response in a reduced basis): 25 s on 4 vCPUs (Intel Xeon Platinum 8488C).", "The learned potential PET-OMAD, relaxation, and quasi-harmonic phonons in supercells (2-atom unit cell): 28 s on 4 vCPUs (AMD EPYC).", "Our DFT code, r²SCAN+rVV10 single point, 7 runs (2 atoms, 500 k-points): 2 to 3 s each on 4 vCPUs (Intel Xeon), summing to 15 s.", "Our DFT code, r²SCAN+rVV10 single point with band energies, 10 runs (2 atoms, 108 k-points): from 1 s to 4 s (both of those: bands at 10 k-points) on 4 vCPUs (Intel Xeon), summing to 21 s.", "The learned potential PET-MAD, relaxation, and quasi-harmonic phonons in supercells (2-atom unit cell): 29 s on 4 vCPUs (AMD EPYC)."]}}